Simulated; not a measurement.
{"formula": "Mg8Ga2Ge", "space_group": "C2/m", "property": "orbital make-up of the electronic states", "method": {"name": "r²SCAN, with Löwdin's projections of the states", "program": "our DFT code", "known_error": "In our tests on 61 crystals, our DFT code and VASP agreed within 0.05 eV on a centre and 1 point on a share nine times in ten, but another choice of orbitals often changes a share by 10 to 60% of itself, and typically moves a centre by 0.1 eV, or by 0.3 for an early metal's d and 0.7 for a metal's p."}, "notes": ["Our DFT code projects the states on free atoms' orbitals, made orthogonal by Löwdin's method, and our own script averages over energy, so counts and shares are approximate.", "A shell's centre is the mean energy of the middle 80% of its filled states, over all its element's atoms, and its marks are the means around their 10% and 90% points. Its count includes its share of the bonds, so a formally empty shell has one too.", "Energies are from the Fermi level, and states are counted down to −17 eV. A shell may have gaps between its marks, so its centre is a mean and needn't be a level. Weight in a distant band can pull a mark far out, and the centre too.", "Densities of states are of both spins, and are converged to about 5%, except beside narrow peaks and in dips. Those at the Fermi level are averaged over about 0.1 eV, so beside a steep edge they take in its tail."], "caution": "Some of these results are doubtful; see the notes after them.", "structure": {"cell": {"a": 17.419, "b": 4.472, "c": 6.165, "beta": 106.94}, "sites": [["Mg", "4i", 0.0947, 0, 0.4492], ["Mg", "4i", 0.1604, 0, 0.9742], ["Mg", "4i", 0.2788, 0, 0.6825], ["Mg", "4i", 0.4706, 0, 0.2271], ["Ga", "4i", 0.3215, 0, 0.29], ["Ge", "2a", 0, 0, 0]], "relaxed_in": "r²SCAN", "starting_structure": "a calculated one from the Alexandria database"}, "values": {"filled_shells": {"Ga 4s": {"electrons_per_atom": 1.6, "centre_eV": -6.67, "lower_mark_eV": -8.3, "upper_mark_eV": -2.8}, "Ga 4p": {"electrons_per_atom": 3.9, "centre_eV": -2.59, "lower_mark_eV": -4.9, "upper_mark_eV": -0.7}, "Ge 4s": {"electrons_per_atom": 1.8, "centre_eV": -8.85, "lower_mark_eV": -9.7, "upper_mark_eV": -4.1}, "Ge 4p": {"electrons_per_atom": 4.4, "centre_eV": -2.86, "lower_mark_eV": -4.8, "upper_mark_eV": -1.1}}, "states_at_the_fermi_level_per_eV_per_atom": 0.28, "mean_states_per_eV_per_atom_in_ranges_from_the_fermi_level": {"−1.5 to 0 eV": 0.31, "−0.3 to 0 eV": 0.28, "0 to 0.3 eV": 0.26, "0 to 1.5 eV": 0.36}, "shares_at_the_fermi_level_percent": {"Ga 4p": 23, "Ge 4p": 7, "Ga 4s": 3, "Ge 4s": 1, "the rest": 66}, "states_at_the_fermi_level_per_eV_per_atom_of_its_element": {"Ga 4s": 0.052, "Ga 4p": 0.34, "Ge 4s": 0.038, "Ge 4p": 0.2}}, "ground_state": {"method": "r²SCAN", "program": "our DFT code", "energy_above_hull_meV_per_atom": 70, "magnetic_order": "none"}, "notes_on_the_results": {"notes": ["Within 1.5 eV of the Fermi level the density of states, per eV and atom and averaged over about 0.1 eV, is highest (0.45) at +1.05 eV. Within 1.5 eV of the Fermi level it is lowest (0.26) at −0.60 eV.", "The rest of the states lies in shells that aren't named, such as most elements' outer s, or in no orbital, as between the atoms. At the Fermi level it is so large that the named shells are a poor description. Most metals' empty p shells aren't projected on, so their neighbours' counts and shares take in part of that weight."]}, "run_times": {"this_property": ["Our DFT code, r²SCAN single point with density of states (11 atoms, 384 k-points, 2,475-point k-mesh for the density of states): 50 s on 16 vCPUs (AMD EPYC)."]}}